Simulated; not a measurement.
{"film": "amorphous InGaZnO₄ of low density (4.75 g/cm³)", "defect": "one added H", "method": "Plane-wave PAW DFT in VASP 6.6.1, with the potentials In_d, Ga_d_GW, Zn, O and H, at 450 eV, in a periodic amorphous cell of about 72 metal atoms, made self-consistent at the one k-point (¼, ¼, ¼). Each run begins with a rough one in PBEsol, which in a charged cell gives a BRMIX warning, as it starts from neutral atoms. Every run is a single point at a structure that r²SCAN relaxed in our DFT code, in a cell that a learned potential had quenched. A defect's structure is a minimum from a search about one site. It needn't be the lowest there, nor its charge the stable one. The cell has one defect for about 100 O, and a uniform background cancels any charge. Its O are matched to the perfect film's by the least movement, which also names any vacant site, and a distance from the defect is from the nearest of that site and its H. r²SCAN and LAK are meta-GGAs, and HSE06 is a screened hybrid. A shift is a core electron's binding energy, as XPS sees it, less its element's mean in the perfect cell. An initial-state shift has no hole, and is that of the depth of r²SCAN's 1s level, for the metals too. A shift with the hole comes from the cost in total energy of taking an electron from one atom's O 1s, In 3d, Ga 2p or Zn 2p shell and out of the cell, while the valence electrons relax, without spin, and the atoms and the other core electrons are held. That cost less the 1s level's depth is set against its mean over eight O, or two atoms of that metal, drawn at random from the perfect cell, and the difference is added to the initial-state shift. A defect's cell is aligned with the perfect one on the levels of the half of the atoms that lie furthest from the defect. The atoms described are any hydroxyl's O, the nearest metal to any H on metal and, where electrons are trapped, the nearby metal or pair of metals whose spheres gain most s electrons in r²SCAN. Beside an H, those must also match the metals that hold the electrons in our DFT code. If that leaves no O or no metal, the most changed one is added, which is that within 4 Å whose 1s level the defect moves most, up or down. In, Ga and Zn count as bonded to O within 2.65, 2.35 and 2.5 Å, and to H within 2.45, 2.2 and 2.25, and H to O within 1.3.", "film's_making": "The film is modelled by 8 cubic, periodic and stoichiometric cells of 168 atoms, with no surface and no hydrogen of their own. A learned potential cooled each from a melt, at 10 K/ps from 1,900 to 700 K, in a swollen box that it then released, which left it less dense, with wider voids. r²SCAN relaxed the cells to zero pressure, though a cube keeps a shear stress of about 1 GPa, and aged them: it put a vacancy (neutral, and +2) or a proton at each O, or a hydride beside each metal atom, relaxed, undid that and relaxed again, and kept any form that was over 0.04 eV lower with no O–O or metal–metal bond. A wider search can still find lower ones. A sputtered or ALD film isn't made so, and its structure may differ.", "known_errors": "An initial-state shift can have the wrong sign beside a defect: in our first 450 or so defects, r²SCAN's hole added 0.4 to 1.0 eV at a hydroxyl, and took 0.3 to 1.0 eV from a metal with trapped electrons, 0.2 ± 0.1 from a hydride's metal and 0.1 ± 0.2 from an O beside a vacancy. Beside a charged defect that was alone, with no free carriers, the shifts would be roughly 0.2 eV higher for each positive charge and lower for each negative one, which can be 100% of them, and that isn't added. The few drawn atoms leave the zero of the shifts with a hole unsure by about 0.04 eV, or 8% of a shift of 0.5 eV. In five defects' cells, a cutoff of 600 eV or four k-points moved r²SCAN's shifts by at most 0.01 eV, or 2% of their mean size. Between gases, such shifts were within about 5% of those of PySCF with all electrons, though each metal had only two or three gases. No larger cell was tried, and no second code has repeated a film.", "lab_check": "Against hydroxyls' measured O 1s shifts in eight crystalline hydroxides and oxyhydroxides, r²SCAN's were 14% (0.16 eV) off on average, mostly too small, which passes our bar of 25%. LAK's and HSE06's were 12% off. In amorphous InGaZnO₄, ZnGa₂O₄ and ZnAl₂O₄, seven separations of O 1s from a metal's line, less the same in that metal's own oxide, were 92% (0.23 eV) off in r²SCAN, which misses that bar, though the sources themselves scatter by 0.1 to 0.3 eV. The shifts of metal–metal bonds in GaSe and InSe had the right sign and were 33% too small, but are too few for a test. No shift at a vacancy or a hydride was checked.", "series": "XPS shifts: added H atoms in amorphous InGaZnO₄ of low density (4.75 g/cm³)", "cell": {"name": "cell 3, site 133", "atoms_with_no_defect": "In24 Ga24 Zn24 O96", "side_Å": 13.65, "film's_density_g/cm³": 4.75}, "charge": "−1", "hydrogen_is": "H on metal", "atoms_within_4_Å_of_the_defect_or_described_below,_by_their_numbers_in_this_cell,_xyz_in_Å": "H 168: 0.00 0.00 0.00; Zn 62: 0.11 1.29 -1.13; In 7: 0.51 -0.78 2.00; In 18: -1.03 -1.94 -0.31; O 131: 1.20 -2.01 0.37; O 133: -1.34 2.26 -0.29; O 129: -2.56 -0.68 0.49; O 155: -1.02 0.65 -2.66; Ga 33: -2.73 1.11 0.11; O 127: 1.82 0.88 2.31; O 113: 1.77 -0.27 -2.58; O 159: 1.67 2.33 -1.33; O 88: -1.09 -0.09 2.99; O 126: -0.52 -2.11 -2.34; In 19: 2.73 -1.48 -1.15; Ga 28: 0.12 -0.68 -3.25; O 97: -1.16 -2.65 1.70; O 141: 3.68 -0.05 0.03; O 162: -0.56 2.87 2.41; Ga 40: -1.02 3.71 0.79; Ga 38: 3.54 0.36 1.79; In 17: -2.71 -1.44 2.55", "about_this_form": ["This form came from a search for H on metal, which usually isn't the lowest at this charge: in r²SCAN a hydroxyl beside a metal–metal bond is often lower.", "The film doesn't go back once this defect is undone, so its changes include a lasting rearrangement."], "atoms": [{"line": "O 1s of atom 155", "is": "the most changed O within 4 Å", "neighbours_(and_how_many_O_each_metal_has)": "Ga at 1.85 Å (4 O), Ga at 1.85 Å (4 O), Zn at 2.01 Å (3 O)", "from_the_defect_Å": 2.92, "in_the_perfect_film": "Ga at 1.86 Å (4 O), Ga at 1.87 Å (4 O), Zn at 1.91 Å (3 O)", "moved_from_there_Å": 0.11, "initial-state_shift_in_r²SCAN_eV": -0.27, "of_which_the_change_from_the_perfect_film_eV": -0.4, "shift_with_the_hole_eV": {"r²SCAN": -0.08, "LAK": -0.09, "HSE06": -0.1}}, {"line": "Zn 2p of atom 62", "is": "the nearest metal to an H on metal", "neighbours": "O at 1.89, 1.93 and 2.01 Å; H at 1.72 Å; nearest metal Ga at 2.90 Å", "from_the_defect_Å": 1.72, "in_the_perfect_film": "O at 1.84, 1.90 and 1.91 Å; nearest metal Ga at 2.98 Å", "moved_from_there_Å": 0.67, "initial-state_shift_in_r²SCAN_eV": -0.2, "of_which_the_change_from_the_perfect_film_eV": -0.38, "shift_with_the_hole_eV": {"r²SCAN": -0.6, "LAK": -0.62, "HSE06": -0.63}}], "other_atoms_within_4_Å": {"columns": "the atom (and its neighbours), its distance from the defect in Å, its initial-state shift in r²SCAN, and the change in that from the perfect film, in eV", "rows": ["In 7 (5 O and 1 H, was 6 O) 2.20 0.01 0.03", "In 18 (5 O and 1 H, was 5 O) 2.21 0.17 0.03", "O 131 (In3Zn) 2.37 0.02 -0.32", "O 133 (Ga2Zn) 2.64 -0.60 -0.20", "O 129 (In2Ga) 2.69 -0.49 -0.29", "Ga 33 (4 O) 2.95 -0.43 -0.17", "O 127 (InGa2) 3.07 0.38 -0.06", "O 113 (InGaZn) 3.14 -0.04 -0.10", "O 159 (InZn2) 3.16 -0.49 -0.21", "O 88 (In3) 3.19 -0.84 -0.23", "O 126 (InGa2) 3.19 -0.14 -0.10", "In 19 (5 O) 3.32 -0.12 -0.05", "Ga 28 (4 O) 3.32 -0.50 -0.12", "O 97 (In4) 3.36 0.00 -0.29", "O 141 (InGaZn) 3.68 0.17 -0.01", "O 162 (InGa2) 3.79 -0.13 -0.07", "Ga 40 (4 O) 3.92 -0.39 -0.03", "Ga 38 (4 O) 3.98 0.39 0.00", "In 17 (6 O, was 5 O) 3.99 -0.15 -0.31"]}, "initial-state_shifts_in_r²SCAN_of_the_cell's_96_O": {"mean_change_from_the_perfect_film_of_the_12_within_4_Å_eV": -0.19, "greatest_eV": {"here": 0.86, "at_the_same_sites_in_the_perfect_film": 0.85}, "number_over_+0.8_eV": {"here": 1, "at_the_same_sites_in_the_perfect_film": 1}}, "rough_addition_to_the_shifts_beside_the_defect_if_it_were_alone,_with_no_background_or_free_carriers,_as_a_point_charge_in_the_film's_calculated_static_permittivity_eV": -0.31, "mean_seconds_for_one_hole_on_16_vCPUs,_with_the_last_two_starting_from_r²SCAN's_orbitals": {"the start in PBEsol": 356, "r²SCAN": 614, "LAK": 708, "HSE06": 2968}, "run_times": ["r²SCAN ground state, with core levels and field gradients, in VASP, 2 runs (168 to 169 atoms): 612 to 928 s each on 16 vCPUs (Intel Xeon).", "single points with a core hole in r²SCAN, then LAK, then HSE06, in VASP, 2 runs (169 atoms): 4,143 to 5,151 s each on 16 vCPUs (AMD EPYC).", "LAK ground state, with core levels and field gradients, in VASP (169 atoms): 1,053 s on 16 vCPUs (Intel Xeon).", "HSE06 ground state, with core levels and field gradients, in VASP (169 atoms): 3,185 s on 16 vCPUs (AMD EPYC)."]}